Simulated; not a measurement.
{"formula": "Ba3Ti4Ta4O21", "space_group": "C2/c", "property": "refractive index and optical absorption", "method": {"name": "r²SCAN by independent particles, moved to HSE06's gap, without excitons, local fields, phonons or spin–orbit coupling", "program": "dft", "known_error": "In our tests on 54 crystals with direct gaps over 1.2 eV, it missed the refractive index measured below the gap by 3% on average, while Abbe numbers were about a quarter too high, and absorption near the edge was often only half the measured."}, "notes": ["The onsets share the error of HSE06's gap. In our tests on 25 oxides of early transition metals to which it gave 2 to 4 eV, HSE06 missed the measured gap, mostly an edge of absorption, by 0.4 eV on average, and was usually too wide.", "The remaining notes are on the crystal's structure and ground state.", "The gap in r²SCAN is typically 20 to 30% too narrow, by our tests."], "values": {"refractive_index_at_long_wavelengths": 2.16, "electronic_permittivity": 4.65, "refractive_index_at_589_nm": 2.22, "refractive_index_at_589_nm_by_polarisation": {"along b": 2.21, "at 30° from a": 2.22, "at 30° from c": 2.24}, "birefringence_at_long_wavelengths": 0.026, "birefringence_at_589_nm": 0.027, "abbe_number": 24, "onset_of_direct_absorption_at_1_per_μm_eV": 4.37, "onset_above_band_gap_eV": 0.56, "onset_of_direct_absorption_at_10_per_μm_eV": 4.64, "direct_absorption_at_589_nm_per_μm": 0, "efficiency_of_an_ideal_solar_cell_0.5_μm_thick_by_direct_absorption_percent": 0.0}, "structure": {"cell": {"a": 15.644, "b": 9.068, "c": 11.791, "beta": 90.06}, "sites": [["Ba", "4e", 0, 0.0904, 0.25], ["Ba", "8f", 0.2, 0.2953, 0.7503], ["Ti", "8f", -0.0001, 0.2536, 0.9038], ["Ti", "8f", 0.1228, 0.3751, 0.4067], ["Ta", "8f", 0.1194, 0.3785, 0.0931], ["Ta", "8f", 0.1657, 0.0042, 0.4997], ["O", "4e", 0, 0.7093, 0.25], ["O", "8f", -0.0002, 0.2946, 0.4263], ["O", "8f", 0.0833, 0.1029, 0.902], ["O", "8f", 0.0857, 0.1044, 0.6019], ["O", "8f", 0.1013, 0.3991, 0.5732], ["O", "8f", 0.101, 0.3982, 0.9253], ["O", "8f", 0.1008, 0.3993, 0.2519], ["O", "8f", 0.1557, 0.1744, 0.3976], ["O", "8f", 0.1579, 0.1739, 0.1011], ["O", "8f", 0.2395, 0.426, 0.4023], ["O", "8f", 0.2413, 0.4272, 0.1013]], "relaxed_in": "r²SCAN", "starting_structure": "a calculated one from the Materials Project"}, "ground_state": {"method": "r²SCAN", "program": "dft", "energy_above_hull_meV_per_atom": 0, "magnetic_order": "none"}, "notes_on_the_results": {"notes": ["Every transition is moved up by 1.07 eV, which makes the least direct gap 3.80 eV, as in HSE06. That is also its band gap.", "The transition across r²SCAN's least direct gap, at Γ, is forbidden or nearly so: its Kane energy 2|p|²/m is under 0.01 eV. The first transition at that point whose mean Kane energy is 1 eV or more lies 0.70 eV higher.", "Direct absorption that is under 1 per μm, but can still matter in a thick piece, begins at the least direct gap of 3.80 eV.", "Some polarisation reaches 1 per μm at 4.31 eV, and at 4.44 eV all of them do, a spread of 0.14 eV. The first polarisation lies along c and the last along a, 90° apart.", "Up to 11 eV, the mean ε₂, smoothed by 0.1 eV, has peaks of 5.8 at 5.7 eV and 5.6 at 7.0 eV."]}, "run_times": {"this_property": ["HSE06 single point with band energies (64 atoms, 16 k-points, bands at 3 k-points): 2.8 min on 32 vCPUs (Intel Xeon).", "r²SCAN single point with independent-particle optics (64 atoms, 18 k-points, 548 bands, k·p interpolation between the k-points): 80 s on 16 vCPUs (AMD EPYC).", "r²SCAN single point with independent-particle optics (64 atoms, 18 k-points, 1 k-point for the optics, 207 empty bands): 61 s on 16 vCPUs (Intel Xeon).", "Together these used 2.1 vCPU-hours."]}}